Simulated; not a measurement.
{"series": "Ions by the loss of Me from SnMe₄₋ₙ(NMe2)ₙ, in the gas", "what_changes": "the number of Me ligands that NMe2 replaces, n", "about": "These values are gathered from the members' own records, and the series may have further members that aren't given here. A pair of members is compared in the methods that have both. The methods disagree on it if two put it in opposite orders, each by more than any stated margin, and it's otherwise too close to tell if one is within that margin. Signs are counted likewise. A percentage is null where the mean size is within the margin. Agreement between methods doesn't show that they're right.", "quantities": [{"quantity": "the threshold at 0 K of dissociative attachment, with the electron on what is lost, in eV", "methods_and_checks": ["A threshold is the least energy that an electron has to bring for the parts at rest, with no barrier or resonance calculated, and a negative one means that the step gives out energy. Single points in PySCF, in a triple-zeta basis with diffuse functions (quadruple zeta for CCSD(T)), on ωB97X-D3(BJ) structures, with a shared spin–orbit shift and, unless the value is vertical, zero-point energy. A member may never have been made. Each ion has the lowest form that any start reached. Other isomers weren't searched for, and may lie lower. Thresholds of attachment aren't checked against measurements."], "members": [{"member": "e⁻ + SnMe4 → SnMe3 + CH3⁻", "ωB97M-V": 2.95, "PBE0-D3(BJ)": 2.97, "r²SCAN-D4": 2.83, "B2GP-PLYP-D3(BJ)": 2.98, "CCSD(T)": 2.96}, {"member": "e⁻ + SnMe3(NMe2) → SnMe2(NMe2) + CH3⁻", "ωB97M-V": 2.78, "PBE0-D3(BJ)": 2.77, "r²SCAN-D4": 2.58, "B2GP-PLYP-D3(BJ)": 2.79, "CCSD(T)": 2.79}, {"member": "e⁻ + SnMe(NMe2)3 → Sn(NMe2)3 + CH3⁻", "ωB97M-V": 2.67, "PBE0-D3(BJ)": 2.59, "r²SCAN-D4": 2.31, "B2GP-PLYP-D3(BJ)": 2.64}], "agreement": {"margin": 0.05, "all methods": {"on_each_member's_sign": {"agree": 3, "disagree": 0}, "on_each_pair's_order": {"agree": 3, "disagree": 0}}, "PBE0-D3(BJ) against ωB97M-V": {"on_each_member's_sign": {"agree": 3, "disagree": 0}, "on_each_pair's_order": {"agree": 3, "disagree": 0}, "mean_difference": -0.0233, "mean_absolute_difference_as_percent_of_the_mean_size": 1.3, "mean_absolute_difference_in_changes_between_members_as_percent_of_their_mean_size": 35.7}, "r²SCAN-D4 against ωB97M-V": {"on_each_member's_sign": {"agree": 3, "disagree": 0}, "on_each_pair's_order": {"agree": 3, "disagree": 0}, "mean_difference": -0.227, "mean_absolute_difference_as_percent_of_the_mean_size": 8.1, "mean_absolute_difference_in_changes_between_members_as_percent_of_their_mean_size": 85.7}, "B2GP-PLYP-D3(BJ) against ωB97M-V": {"on_each_member's_sign": {"agree": 3, "disagree": 0}, "on_each_pair's_order": {"agree": 3, "disagree": 0}, "mean_difference": 0.00333, "mean_absolute_difference_as_percent_of_the_mean_size": 0.8, "mean_absolute_difference_in_changes_between_members_as_percent_of_their_mean_size": 21.4}, "CCSD(T) against ωB97M-V": {"on_each_member's_sign": {"agree": 2, "disagree": 0}, "on_each_pair's_order": {"agree": 1, "disagree": 0}, "mean_difference": 0.01, "mean_absolute_difference_as_percent_of_the_mean_size": 0.3, "mean_absolute_difference_in_changes_between_members_as_percent_of_their_mean_size": 0.0}}}, {"quantity": "the threshold at 0 K of dissociative ionisation, in eV", "methods_and_checks": ["A threshold is the least energy that an electron has to bring for the parts at rest, with no barrier or resonance calculated, and a negative one means that the step gives out energy. Single points in PySCF, in a triple-zeta basis with diffuse functions (quadruple zeta for CCSD(T)), on ωB97X-D3(BJ) structures, with a shared spin–orbit shift and, unless the value is vertical, zero-point energy. A member may never have been made. Each ion has the lowest form that any start reached. Other isomers weren't searched for, and may lie lower. The check that follows covers only the members that are marked as within it. On 16 measured thresholds of dissociative ionisation (of halomethanes, three hydrides and three carbonyls), ωB97M-V is off by a mean of 0.25 eV (2.1%), which passes the limit of 3% that was set beforehand, as do its trends."], "members": [{"member": "e⁻ + SnMe4 → SnMe3⁺ + CH3 + 2 e⁻", "ωB97M-V": 9.3, "PBE0-D3(BJ)": 9.19, "r²SCAN-D4": 9.1, "B2GP-PLYP-D3(BJ)": 9.22, "CCSD(T)": 9.38}, {"member": "e⁻ + SnMe3(NMe2) → SnMe2(NMe2)⁺ + CH3 + 2 e⁻", "ωB97M-V": 8.85, "PBE0-D3(BJ)": 8.7, "r²SCAN-D4": 8.55, "B2GP-PLYP-D3(BJ)": 8.68, "CCSD(T)": 8.81}, {"member": "e⁻ + SnMe(NMe2)3 → Sn(NMe2)3⁺ + CH3 + 2 e⁻", "ωB97M-V": 9.0, "PBE0-D3(BJ)": 8.86, "r²SCAN-D4": 8.7, "B2GP-PLYP-D3(BJ)": 8.82}], "agreement": {"margin": 0.05, "all methods": {"on_each_member's_sign": {"agree": 3, "disagree": 0}, "on_each_pair's_order": {"agree": 3, "disagree": 0}}, "PBE0-D3(BJ) against ωB97M-V": {"on_each_member's_sign": {"agree": 3, "disagree": 0}, "on_each_pair's_order": {"agree": 3, "disagree": 0}, "mean_difference": -0.133, "mean_absolute_difference_as_percent_of_the_mean_size": 1.5, "mean_absolute_difference_in_changes_between_members_as_percent_of_their_mean_size": 8.9}, "r²SCAN-D4 against ωB97M-V": {"on_each_member's_sign": {"agree": 3, "disagree": 0}, "on_each_pair's_order": {"agree": 3, "disagree": 0}, "mean_difference": -0.267, "mean_absolute_difference_as_percent_of_the_mean_size": 2.9, "mean_absolute_difference_in_changes_between_members_as_percent_of_their_mean_size": 22.2}, "B2GP-PLYP-D3(BJ) against ωB97M-V": {"on_each_member's_sign": {"agree": 3, "disagree": 0}, "on_each_pair's_order": {"agree": 3, "disagree": 0}, "mean_difference": -0.143, "mean_absolute_difference_as_percent_of_the_mean_size": 1.6, "mean_absolute_difference_in_changes_between_members_as_percent_of_their_mean_size": 22.2}, "CCSD(T) against ωB97M-V": {"on_each_member's_sign": {"agree": 2, "disagree": 0}, "on_each_pair's_order": {"agree": 1, "disagree": 0}, "mean_difference": 0.02, "mean_absolute_difference_as_percent_of_the_mean_size": 0.7, "mean_absolute_difference_in_changes_between_members_as_percent_of_their_mean_size": 26.7}}}, {"quantity": "the threshold at 0 K of dissociative attachment, with the electron on what remains, in eV", "methods_and_checks": ["A threshold is the least energy that an electron has to bring for the parts at rest, with no barrier or resonance calculated, and a negative one means that the step gives out energy. Single points in PySCF, in a triple-zeta basis with diffuse functions (quadruple zeta for CCSD(T)), on ωB97X-D3(BJ) structures, with a shared spin–orbit shift and, unless the value is vertical, zero-point energy. A member may never have been made. Each ion has the lowest form that any start reached. Other isomers weren't searched for, and may lie lower. Thresholds of attachment aren't checked against measurements."], "members": [{"member": "e⁻ + SnMe4 → SnMe3⁻ + CH3", "ωB97M-V": 1.44, "PBE0-D3(BJ)": 1.42, "r²SCAN-D4": 1.19, "B2GP-PLYP-D3(BJ)": 1.37, "CCSD(T)": 1.39}, {"member": "e⁻ + SnMe3(NMe2) → SnMe2(NMe2)⁻ + CH3", "ωB97M-V": 1.12, "PBE0-D3(BJ)": 1.11, "r²SCAN-D4": 0.87, "B2GP-PLYP-D3(BJ)": 1.06, "CCSD(T)": 1.08}, {"member": "e⁻ + SnMe(NMe2)3 → Sn(NMe2)3⁻ + CH3", "ωB97M-V": 0.42, "PBE0-D3(BJ)": 0.41, "r²SCAN-D4": 0.12, "B2GP-PLYP-D3(BJ)": 0.37}], "agreement": {"margin": 0.05, "all methods": {"on_each_member's_sign": {"agree": 3, "disagree": 0}, "on_each_pair's_order": {"agree": 3, "disagree": 0}}, "PBE0-D3(BJ) against ωB97M-V": {"on_each_member's_sign": {"agree": 3, "disagree": 0}, "on_each_pair's_order": {"agree": 3, "disagree": 0}, "mean_difference": -0.0133, "mean_absolute_difference_as_percent_of_the_mean_size": 1.3, "mean_absolute_difference_in_changes_between_members_as_percent_of_their_mean_size": 1.0}, "r²SCAN-D4 against ωB97M-V": {"on_each_member's_sign": {"agree": 3, "disagree": 0}, "on_each_pair's_order": {"agree": 3, "disagree": 0}, "mean_difference": -0.267, "mean_absolute_difference_as_percent_of_the_mean_size": 26.8, "mean_absolute_difference_in_changes_between_members_as_percent_of_their_mean_size": 4.9}, "B2GP-PLYP-D3(BJ) against ωB97M-V": {"on_each_member's_sign": {"agree": 3, "disagree": 0}, "on_each_pair's_order": {"agree": 3, "disagree": 0}, "mean_difference": -0.06, "mean_absolute_difference_as_percent_of_the_mean_size": 6.0, "mean_absolute_difference_in_changes_between_members_as_percent_of_their_mean_size": 2.0}, "CCSD(T) against ωB97M-V": {"on_each_member's_sign": {"agree": 2, "disagree": 0}, "on_each_pair's_order": {"agree": 1, "disagree": 0}, "mean_difference": -0.045, "mean_absolute_difference_as_percent_of_the_mean_size": 3.5, "mean_absolute_difference_in_changes_between_members_as_percent_of_their_mean_size": 3.1}}}]}